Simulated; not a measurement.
{"formula": "KInVCl6", "space_group": "P-31c", "property": "orbital make-up of the electronic states", "method": {"name": "r²SCAN+U+rVV10 (U = 1 eV on V), with Löwdin's projections of the states", "program": "our DFT code", "known_error": "In our tests on eleven compounds of Cr to Ni, VASP's U, which acts on other orbitals than our DFT code's, gave the d states 1 to 9 points more of the valence edge, in one made the lowest empty state another band's, and moved the d states' centre up by up to 0.4 eV and the anion's p down by up to 0.6 in the five where those were compared, while another choice of orbitals often changes a share by 10 to 60% of itself."}, "notes": ["Our DFT code projects the states on free atoms' orbitals, made orthogonal by Löwdin's method, and our own script averages over energy, so counts and shares are approximate.", "A shell's centre is the mean energy of the middle 80% of its filled states, over all its element's atoms, and its marks are the means around their 10% and 90% points. Its count includes its share of the bonds, so a formally empty shell has one too.", "Energies are from the valence-band top, and states are counted down to −17 eV. A shell may have gaps between its marks, so its centre is a mean and needn't be a level. Weight in a distant band can pull a mark far out, and the centre too.", "The U lowers the filled states of the shell that it acts on and raises the empty ones, so these figures depend on its size.", "The shares of the highest filled and the lowest empty state are means over any states that are degenerate with them. Those within 0.3 eV can differ, since a flatter band nearby can outweigh that state.", "The rest of the states lies in shells that aren't named, such as most elements' outer s, or in no orbital, as between the atoms. Most metals' empty p shells aren't projected on, so their neighbours' counts and shares take in part of that weight.", "These states are calculated without spin–orbit coupling, which would split In 5p.", "The remaining notes are on the crystal's structure and ground state.", "In our tests on five chlorides and bromides, the gap in r²SCAN with a U was up to 1.5 eV too narrow.", "r²SCAN+U+rVV10 can choose the wrong magnetic order, or give one to a crystal that really has none."], "structure": {"cell": {"a": 6.502, "c": 13.467}, "sites": [["K", "2b", 0, 0, 0], ["In", "2c", "1/3", "2/3", 0.25], ["V", "2d", "2/3", "1/3", 0.25], ["Cl", "12i", 0.0047, 0.3689, 0.6442]], "relaxed_in": "r²SCAN+U+rVV10 (U = 1 eV on V)", "starting_structure": "a calculated one from the Alexandria database"}, "values": {"filled_shells": {"K 3p": {"electrons_per_atom": 6.0, "centre_eV": -13.13, "lower_mark_eV": -13.2, "upper_mark_eV": -13.1}, "In 5s": {"electrons_per_atom": 0.8, "centre_eV": -7.88, "lower_mark_eV": -16.2, "upper_mark_eV": -5.4}, "In 5p": {"electrons_per_atom": 1.4, "centre_eV": null, "lower_mark_eV": null, "upper_mark_eV": -4.2}, "V 3d": {"electrons_per_atom": 3.6, "centre_eV": -0.84, "lower_mark_eV": -4.1, "upper_mark_eV": 0.0}, "Cl 3p": {"electrons_per_atom": 5.5, "centre_eV": -3.49, "lower_mark_eV": -5.1, "upper_mark_eV": -2.5}}, "shares_within_0.3_eV_of_the_valence_band_top_percent": {"V 3d": 86, "Cl 3p": 11, "In 5s": 1, "the rest": 1}, "shares_within_0.3_eV_of_the_conduction_band_bottom_percent": {"In 5s": 49, "Cl 3p": 33, "V 3d": 5, "the rest": 13}, "shares_of_the_highest_filled_state_percent": {"V 3d": 85, "Cl 3p": 14, "the rest": 1}, "shares_of_the_lowest_empty_state_percent": {"In 5s": 41, "Cl 3p": 26, "V 3d": 4, "the rest": 28}}, "ground_state": {"method": "r²SCAN+U+rVV10", "program": "our DFT code", "energy_above_hull_meV_per_atom": 0, "magnetic_order": "antiferromagnetic"}, "notes_on_the_results": {"notes": ["Part of In 5p lies far down, among the s bands, which pull its lower mark down to −15.9 eV, and can pull its centre too, which comes out at −9.13 eV, so neither is given as a value.", "The highest energy at which K 3p holds most of the states is −13.07 eV, and the next band begins 6.30 eV above that."]}, "run_times": {"this_property": ["Our DFT code, r²SCAN+U+rVV10 single point with density of states (36 atoms, 36 k-points, 225-point k-mesh for the density of states, spin-polarised): 10 min on 16 vCPUs (Intel Xeon)."]}}